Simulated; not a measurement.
{"material": "InAs₀.₃₇₅Sb₀.₆₂₅/Cd₀.₀₆₂₅Mg₀.₉₃₇₅Te on InAs₀.₃₇₅Sb₀.₆₂₅(110)", "family": "junctions between semiconductors of different families", "design": {"substrate": "InAs0.375Sb0.625", "face": "110", "first": "InAs0.375Sb0.625", "second": "Cd0.0625Mg0.9375Te"}, "junction": "InAs₀.₃₇₅Sb₀.₆₂₅/Cd₀.₀₆₂₅Mg₀.₉₃₇₅Te on InAs₀.₃₇₅Sb₀.₆₂₅(110)", "substrate": "InAs0.375Sb0.625", "face": "110", "method": "VASP. Each layer is strained to the substrate's lattice and relaxed in r²SCAN+rVV10. Its band edges are HSE06's, plus the shift that spin–orbit coupling gives the valence edge in r²SCAN. A superlattice of the two, relaxed in r²SCAN, lines them up. An alloy's conduction edge is the centre of its lowest unfolded valley. Its valence edge comes from the centre of its cell's three top levels, split again by the standard three-band formula, with its parents' calculated splitting under this strain and the cell's own strength of spin–orbit coupling.", "check_against_measurements": {"summary": "Against 14 measured junctions between families, the barrier for holes missed by 0.38 eV on average and by up to 0.75. Ten have germanium or its tin alloy as one side, six of them from one laboratory, and all ten steps came out too large in size. Only two join a III–V to a II–VI, and both came out about 0.2 eV too small. The other two, with silicon and copper chloride, came out 0.6 eV too small, and silicon-rich layers were left out of these rules after that was seen. Ten were measured on (001), where the offset depends on the interface's make-up, and all were calculated on (110). Barriers for electrons missed by 0.34 on average, their changes were no better than predicting none, and the gaps weren't scored.", "properties": {"barrier for holes": {"bar": "missed, with values 0.38 eV off on average against a bar of 0.34, though its error in a change is 0.17 where predicting no change has 0.49", "least_change_taken_as_resolved": "0.65 eV"}}, "failed": {"barrier for electrons": "an error in a change of 0.34 eV, against a bar of 0.17 and 0.33 for predicting no change"}}, "limits": "The atoms are at rest and the interfaces abrupt. Each layer is taken as coherent and uniform, whether or not it could be grown so. This method's gaps are mostly too small, by up to about 0.3 eV in cubic III–V compounds, 0.5 in cubic II–VI ones and 0.9 in ZnO, so it can close a narrow gap that is really open. Real interfaces between families mix and dope each other, which is left out. Against the centre of the top levels in cells of 256 atoms, in r²SCAN without spin–orbit coupling, an alloy's valence edge was mostly within 0.04 eV, but up to 0.12 too low in alloys of very unlike anions, whose highest, partly localised level lay up to 0.18 above it. The small cell also mixes the valleys, so the conduction edge can lie 0.3 eV above the cell's lowest level, and is then uncertain by about 0.1. A layer has next to no gap, so its conduction edge is in doubt.", "definition": "A barrier is the step in energy that a carrier meets in passing from the first layer into the second, as the mean of the superlattice's two interfaces. For electrons it is the second layer's conduction edge less the first's, and for holes the first layer's valence edge less the second's.", "barriers_eV": {"HSE06": {"electrons": 1.625, "holes": 1.28}, "HSE06 with spin–orbit coupling": {"electrons": 1.625, "holes": 1.244}}, "alignment_as_calculated": "of no ordinary type, since a layer has next to no gap", "first_layer": {"material": "InAs0.375Sb0.625", "cell": "one special quasirandom structure of 32 atoms", "unstrained_a_by_Vegards_law_A": 6.362, "mean_strain_in_plane_percent": 0.0, "strain_along_growth_axis_percent": 0.0, "mean_tensile_stress_in_plane_GPa": 0.0, "mean_bond_lengths_A": {"In–As": 2.669, "In–Sb": 2.809}, "band_gap_eV": {"HSE06": 0.16, "HSE06 with spin–orbit coupling": -0.033}, "HSE06_valleys_above_conduction_edge_eV": {"Γ": [0.0], "L": [0.97, 0.98, 0.98, 0.98], "Δ": [1.7, 1.7, 1.65], "X": [1.73, 1.73, 1.68]}, "splitting_of_top_two_valence_bands_from_its_parents_under_this_strain_eV": 0.0, "small_cells_own_highest_level_above_the_valence_edge_eV": 0.028, "structure_before_relaxing": {"cell_A": [[8.997, 0.0, 0.0], [0.0, 12.724, 0.0], [0.0, 0.0, 8.997]], "symbols": ["In", "As", "In", "As", "In", "Sb", "In", "As", "In", "Sb", "In", "Sb", "In", "Sb", "In", "As", "In", "As", "In", "Sb", "In", "Sb", "In", "As", "In", "Sb", "In", "Sb", "In", "Sb", "In", "Sb"], "positions_A": [[0.0, 0.0, 1.125], [0.0, 1.59, 3.374], [2.249, 3.181, 3.374], [2.249, 4.772, 1.125], [0.0, 0.0, 5.623], [0.0, 1.59, 7.873], [2.249, 3.181, 7.873], [2.249, 4.772, 5.623], [0.0, 6.362, 1.125], [0.0, 7.952, 3.374], [2.249, 9.543, 3.374], [2.249, 11.134, 1.125], [0.0, 6.362, 5.623], [0.0, 7.952, 7.873], [2.249, 9.543, 7.873], [2.249, 11.134, 5.623], [4.499, 0.0, 1.125], [4.499, 1.59, 3.374], [6.748, 3.181, 3.374], [6.748, 4.772, 1.125], [4.499, 0.0, 5.623], [4.499, 1.59, 7.873], [6.748, 3.181, 7.873], [6.748, 4.772, 5.623], [4.499, 6.362, 1.125], [4.499, 7.952, 3.374], [6.748, 9.543, 3.374], [6.748, 11.134, 1.125], [4.499, 6.362, 5.623], [4.499, 7.952, 7.873], [6.748, 9.543, 7.873], [6.748, 11.134, 5.623]]}, "structure_after_relaxing": {"cell_A": [[8.997, 0.0, 0.0], [0.0, 12.724, 0.0], [0.0, 0.0, 8.998]], "symbols": ["In", "As", "In", "As", "In", "Sb", "In", "As", "In", "Sb", "In", "Sb", "In", "Sb", "In", "As", "In", "As", "In", "Sb", "In", "Sb", "In", "As", "In", "Sb", "In", "Sb", "In", "Sb", "In", "Sb"], "positions_A": [[0.003, 0.14, 1.234], [0.03, 1.655, 3.416], [2.249, 3.177, 3.388], [2.249, 4.705, 1.163], [0.102, 0.032, 5.527], [0.033, 1.634, 7.845], [2.249, 3.333, 7.874], [2.249, 4.713, 5.594], [0.113, 6.276, 1.134], [0.039, 7.896, 3.406], [2.249, 9.606, 3.48], [2.249, 11.187, 1.151], [0.004, 6.172, 5.607], [0.038, 7.9, 7.836], [2.249, 9.651, 7.759], [2.249, 11.197, 5.588], [4.495, 0.14, 1.234], [4.468, 1.655, 3.416], [6.748, 3.083, 3.472], [6.748, 4.72, 1.152], [4.397, 0.032, 5.527], [4.466, 1.634, 7.845], [6.748, 3.236, 7.76], [6.748, 4.717, 5.579], [4.386, 6.276, 1.134], [4.459, 7.896, 3.406], [6.748, 9.487, 3.374], [6.748, 11.189, 1.157], [4.494, 6.172, 5.607], [4.461, 7.9, 7.836], [6.748, 9.538, 7.872], [6.748, 11.187, 5.592]]}}, "second_layer": {"material": "Cd0.0625Mg0.9375Te", "cell": "one special quasirandom structure of 32 atoms", "unstrained_a_by_Vegards_law_A": 6.457, "mean_strain_in_plane_percent": -1.47, "strain_along_growth_axis_percent": 1.31, "mean_tensile_stress_in_plane_GPa": -0.9, "mean_bond_lengths_A": {"Cd–Te": 2.822, "Mg–Te": 2.779}, "band_gap_eV": {"HSE06": 3.064, "HSE06 with spin–orbit coupling": 2.836}, "HSE06_valleys_above_conduction_edge_eV": {"Γ": [0.0], "X": [0.34, 0.34, 0.27], "Δ": [0.49, 0.49, 0.43], "L": [0.89, 0.89, 0.72, 0.72]}, "splitting_of_top_two_valence_bands_from_its_parents_under_this_strain_eV": 0.11, "small_cells_own_highest_level_above_the_valence_edge_eV": -0.007, "structure_before_relaxing": {"cell_A": [[8.997, 0.0, 0.0], [0.0, 12.724, 0.0], [0.0, 0.0, 9.213]], "symbols": ["Cd", "Te", "Mg", "Te", "Mg", "Te", "Mg", "Te", "Mg", "Te", "Mg", "Te", "Mg", "Te", "Mg", "Te", "Mg", "Te", "Mg", "Te", "Mg", "Te", "Mg", "Te", "Mg", "Te", "Mg", "Te", "Mg", "Te", "Mg", "Te"], "positions_A": [[0.0, 0.0, 1.152], [0.0, 1.59, 3.455], [2.249, 3.181, 3.455], [2.249, 4.772, 1.152], [0.0, 0.0, 5.758], [0.0, 1.59, 8.062], [2.249, 3.181, 8.062], [2.249, 4.772, 5.758], [0.0, 6.362, 1.152], [0.0, 7.952, 3.455], [2.249, 9.543, 3.455], [2.249, 11.134, 1.152], [0.0, 6.362, 5.758], [0.0, 7.952, 8.062], [2.249, 9.543, 8.062], [2.249, 11.134, 5.758], [4.499, 0.0, 1.152], [4.499, 1.59, 3.455], [6.748, 3.181, 3.455], [6.748, 4.772, 1.152], [4.499, 0.0, 5.758], [4.499, 1.59, 8.062], [6.748, 3.181, 8.062], [6.748, 4.772, 5.758], [4.499, 6.362, 1.152], [4.499, 7.952, 3.455], [6.748, 9.543, 3.455], [6.748, 11.134, 1.152], [4.499, 6.362, 5.758], [4.499, 7.952, 8.062], [6.748, 9.543, 8.062], [6.748, 11.134, 5.758]]}, "structure_after_relaxing": {"cell_A": [[8.997, 0.0, 0.0], [0.0, 12.724, 0.0], [0.0, 0.0, 9.251]], "symbols": ["Cd", "Te", "Mg", "Te", "Mg", "Te", "Mg", "Te", "Mg", "Te", "Mg", "Te", "Mg", "Te", "Mg", "Te", "Mg", "Te", "Mg", "Te", "Mg", "Te", "Mg", "Te", "Mg", "Te", "Mg", "Te", "Mg", "Te", "Mg", "Te"], "positions_A": [[0.0, 0.029, 1.157], [-0.0, 1.6, 3.504], [2.257, 3.212, 3.471], [2.241, 4.755, 1.156], [-0.0, -0.003, 5.782], [0.0, 1.6, 8.06], [2.258, 3.211, 8.092], [2.251, 4.768, 5.782], [-0.0, 6.393, 1.155], [0.0, 7.936, 3.467], [2.253, 9.547, 3.469], [2.28, 11.095, 1.157], [-0.0, 6.39, 5.781], [-0.0, 7.938, 8.094], [2.254, 9.549, 8.095], [2.251, 11.101, 5.781], [4.499, 0.032, 1.156], [4.499, 1.574, 3.476], [6.74, 3.212, 3.471], [6.756, 4.755, 1.156], [4.499, 0.0, 5.781], [4.499, 1.573, 8.087], [6.74, 3.211, 8.092], [6.746, 4.768, 5.782], [4.499, 6.359, 1.156], [4.499, 7.923, 3.462], [6.744, 9.547, 3.47], [6.717, 11.095, 1.157], [4.498, 6.392, 5.783], [4.499, 7.924, 8.103], [6.743, 9.549, 8.095], [6.747, 11.101, 5.781]]}}, "superlattice_before_relaxing": {"cell_A": [[8.997, 0.0, 0.0], [0.0, 12.724, 0.0], [0.0, 0.0, 36.497]], "symbols": ["In", "As", "In", "As", "In", "Sb", "In", "As", "In", "Sb", "In", "Sb", "In", "Sb", "In", "As", "In", "As", "In", "Sb", "In", "Sb", "In", "As", "In", "Sb", "In", "Sb", "In", "Sb", "In", "Sb", "In", "As", "In", "As", "In", "Sb", "In", "As", "In", "Sb", "In", "Sb", "In", "Sb", "In", "As", "In", "As", "In", "Sb", "In", "Sb", "In", "As", "In", "Sb", "In", "Sb", "In", "Sb", "In", "Sb", "Cd", "Te", "Mg", "Te", "Mg", "Te", "Mg", "Te", "Mg", "Te", "Mg", "Te", "Mg", "Te", "Mg", "Te", "Mg", "Te", "Mg", "Te", "Mg", "Te", "Mg", "Te", "Mg", "Te", "Mg", "Te", "Mg", "Te", "Mg", "Te", "Cd", "Te", "Mg", "Te", "Mg", "Te", "Mg", "Te", "Mg", "Te", "Mg", "Te", "Mg", "Te", "Mg", "Te", "Mg", "Te", "Mg", "Te", "Mg", "Te", "Mg", "Te", "Mg", "Te", "Mg", "Te", "Mg", "Te", "Mg", "Te"], "positions_A": [[0.003, 0.14, 1.234], [0.03, 1.655, 3.416], [2.249, 3.177, 3.388], [2.249, 4.705, 1.163], [0.102, 0.032, 5.527], [0.033, 1.634, 7.845], [2.249, 3.333, 7.874], [2.249, 4.713, 5.594], [0.113, 6.276, 1.134], [0.039, 7.896, 3.406], [2.249, 9.606, 3.48], [2.249, 11.187, 1.151], [0.004, 6.172, 5.607], [0.038, 7.9, 7.836], [2.249, 9.651, 7.759], [2.249, 11.197, 5.588], [4.495, 0.14, 1.234], [4.468, 1.655, 3.416], [6.748, 3.083, 3.472], [6.748, 4.72, 1.152], [4.397, 0.032, 5.527], [4.466, 1.634, 7.845], [6.748, 3.236, 7.76], [6.748, 4.717, 5.579], [4.386, 6.276, 1.134], [4.459, 7.896, 3.406], [6.748, 9.487, 3.374], [6.748, 11.189, 1.157], [4.494, 6.172, 5.607], [4.461, 7.9, 7.836], [6.748, 9.538, 7.872], [6.748, 11.187, 5.592], [0.003, 0.14, 10.231], [0.03, 1.655, 12.414], [2.249, 3.177, 12.385], [2.249, 4.705, 10.16], [0.102, 0.032, 14.525], [0.033, 1.634, 16.843], [2.249, 3.333, 16.871], [2.249, 4.713, 14.592], [0.113, 6.276, 10.131], [0.039, 7.896, 12.403], [2.249, 9.606, 12.478], [2.249, 11.187, 10.149], [0.004, 6.172, 14.605], [0.038, 7.9, 16.833], [2.249, 9.651, 16.756], [2.249, 11.197, 14.586], [4.495, 0.14, 10.231], [4.468, 1.655, 12.414], [6.748, 3.083, 12.47], [6.748, 4.72, 10.15], [4.397, 0.032, 14.525], [4.466, 1.634, 16.843], [6.748, 3.236, 16.758], [6.748, 4.717, 14.576], [4.386, 6.276, 10.131], [4.459, 7.896, 12.403], [6.748, 9.487, 12.372], [6.748, 11.189, 10.155], [4.494, 6.172, 14.605], [4.461, 7.9, 16.833], [6.748, 9.538, 16.869], [6.748, 11.187, 14.589], [0.0, 0.029, 19.152], [8.997, 1.6, 21.499], [2.257, 3.212, 21.466], [2.241, 4.755, 19.151], [0.0, 12.721, 23.777], [0.0, 1.6, 26.055], [2.258, 3.211, 26.088], [2.251, 4.768, 23.777], [8.997, 6.393, 19.15], [0.0, 7.936, 21.463], [2.253, 9.547, 21.465], [2.28, 11.095, 19.153], [8.997, 6.39, 23.776], [8.997, 7.938, 26.09], [2.254, 9.549, 26.09], [2.251, 11.101, 23.777], [4.499, 0.032, 19.152], [4.499, 1.574, 21.471], [6.74, 3.212, 21.466], [6.756, 4.755, 19.151], [4.499, 0.0, 23.777], [4.499, 1.573, 26.083], [6.74, 3.211, 26.088], [6.746, 4.768, 23.777], [4.499, 6.359, 19.152], [4.499, 7.923, 21.457], [6.744, 9.547, 21.465], [6.717, 11.095, 19.153], [4.498, 6.392, 23.778], [4.499, 7.924, 26.098], [6.743, 9.549, 26.09], [6.747, 11.101, 23.777], [0.0, 0.029, 28.403], [8.997, 1.6, 30.75], [2.257, 3.212, 30.717], [2.241, 4.755, 28.402], [0.0, 12.721, 33.028], [0.0, 1.6, 35.306], [2.258, 3.211, 35.339], [2.251, 4.768, 33.028], [8.997, 6.393, 28.401], [0.0, 7.936, 30.714], [2.253, 9.547, 30.716], [2.28, 11.095, 28.403], [8.997, 6.39, 33.027], [8.997, 7.938, 35.341], [2.254, 9.549, 35.341], [2.251, 11.101, 33.028], [4.499, 0.032, 28.403], [4.499, 1.574, 30.722], [6.74, 3.212, 30.717], [6.756, 4.755, 28.402], [4.499, 0.0, 33.027], [4.499, 1.573, 35.334], [6.74, 3.211, 35.338], [6.746, 4.768, 33.028], [4.499, 6.359, 28.403], [4.499, 7.923, 30.708], [6.744, 9.547, 30.716], [6.717, 11.095, 28.404], [4.498, 6.392, 33.029], [4.499, 7.924, 35.349], [6.743, 9.549, 35.341], [6.747, 11.101, 33.028]]}, "superlattice_after_relaxing": {"cell_A": [[8.997, 0.0, 0.0], [0.0, 12.724, 0.0], [0.0, 0.0, 36.497]], "symbols": ["In", "As", "In", "As", "In", "Sb", "In", "As", "In", "Sb", "In", "Sb", "In", "Sb", "In", "As", "In", "As", "In", "Sb", "In", "Sb", "In", "As", "In", "Sb", "In", "Sb", "In", "Sb", "In", "Sb", "In", "As", "In", "As", "In", "Sb", "In", "As", "In", "Sb", "In", "Sb", "In", "Sb", "In", "As", "In", "As", "In", "Sb", "In", "Sb", "In", "As", "In", "Sb", "In", "Sb", "In", "Sb", "In", "Sb", "Cd", "Te", "Mg", "Te", "Mg", "Te", "Mg", "Te", "Mg", "Te", "Mg", "Te", "Mg", "Te", "Mg", "Te", "Mg", "Te", "Mg", "Te", "Mg", "Te", "Mg", "Te", "Mg", "Te", "Mg", "Te", "Mg", "Te", "Mg", "Te", "Cd", "Te", "Mg", "Te", "Mg", "Te", "Mg", "Te", "Mg", "Te", "Mg", "Te", "Mg", "Te", "Mg", "Te", "Mg", "Te", "Mg", "Te", "Mg", "Te", "Mg", "Te", "Mg", "Te", "Mg", "Te", "Mg", "Te", "Mg", "Te"], "positions_A": [[0.001, 0.117, 1.333], [0.029, 1.739, 3.418], [2.249, 3.266, 3.385], [2.249, 4.68, 1.115], [0.096, 0.091, 5.513], [0.029, 1.698, 7.828], [2.249, 3.394, 7.849], [2.249, 4.797, 5.585], [0.098, 6.207, 1.192], [0.039, 7.975, 3.355], [2.249, 9.702, 3.45], [2.249, 11.21, 1.093], [0.001, 6.259, 5.574], [0.036, 7.972, 7.82], [2.249, 9.719, 7.755], [2.249, 11.258, 5.583], [4.497, 0.116, 1.331], [4.47, 1.738, 3.417], [6.748, 3.178, 3.464], [6.748, 4.667, 1.074], [4.403, 0.092, 5.514], [4.469, 1.697, 7.832], [6.748, 3.306, 7.756], [6.748, 4.795, 5.579], [4.401, 6.207, 1.193], [4.459, 7.975, 3.355], [6.748, 9.582, 3.286], [6.748, 11.222, 1.023], [4.497, 6.259, 5.574], [4.462, 7.972, 7.819], [6.748, 9.611, 7.852], [6.748, 11.232, 5.55], [0.002, 0.206, 10.217], [0.03, 1.732, 12.39], [2.249, 3.259, 12.353], [2.249, 4.779, 10.129], [0.094, 0.12, 14.506], [0.017, 1.645, 16.859], [2.271, 3.258, 16.679], [2.252, 4.808, 14.548], [0.116, 6.352, 10.123], [0.044, 7.953, 12.414], [2.249, 9.679, 12.481], [2.249, 11.254, 10.147], [0.0, 6.272, 14.659], [0.031, 7.925, 16.934], [2.252, 9.603, 16.629], [2.255, 11.29, 14.579], [4.496, 0.205, 10.223], [4.469, 1.734, 12.395], [6.748, 3.17, 12.464], [6.748, 4.8, 10.142], [4.406, 0.14, 14.524], [4.479, 1.595, 16.922], [6.724, 3.219, 16.679], [6.746, 4.802, 14.583], [4.383, 6.351, 10.12], [4.456, 7.957, 12.407], [6.749, 9.546, 12.37], [6.748, 11.251, 10.147], [4.499, 6.275, 14.648], [4.468, 7.918, 16.928], [6.745, 9.515, 16.748], [6.744, 11.274, 14.57], [0.002, 0.038, 19.115], [8.993, 1.531, 21.531], [2.252, 3.12, 21.479], [2.25, 4.724, 19.187], [0.002, 12.674, 23.81], [0.002, 1.548, 26.083], [2.257, 3.151, 26.106], [2.253, 4.69, 23.787], [9.006, 6.361, 19.233], [0.001, 7.883, 21.548], [2.247, 9.494, 21.472], [2.265, 11.047, 19.146], [8.999, 6.304, 23.829], [8.999, 7.878, 26.117], [2.25, 9.499, 26.08], [2.252, 11.061, 23.776], [4.496, -0.026, 19.191], [4.502, 1.51, 21.508], [6.745, 3.134, 21.462], [6.747, 4.732, 19.161], [4.498, -0.039, 23.815], [4.497, 1.523, 26.114], [6.74, 3.146, 26.085], [6.745, 4.694, 23.774], [4.49, 6.362, 19.234], [4.499, 7.888, 21.546], [6.751, 9.494, 21.513], [6.733, 11.049, 19.201], [4.497, 6.31, 23.825], [4.497, 7.874, 26.117], [6.747, 9.493, 26.098], [6.746, 11.066, 23.806], [0.002, -0.031, 28.427], [8.997, 1.538, 30.779], [2.257, 3.141, 30.74], [2.249, 4.69, 28.426], [0.008, 12.661, 33.056], [0.034, 1.571, 35.324], [2.249, 3.253, 35.442], [2.25, 4.696, 33.048], [8.999, 6.314, 28.415], [-0.001, 7.883, 30.71], [2.251, 9.494, 30.699], [2.284, 11.039, 28.394], [9.006, 6.311, 33.0], [9.014, 7.868, 35.315], [2.249, 9.538, 35.343], [2.25, 11.042, 33.003], [4.497, -0.024, 28.423], [4.498, 1.511, 30.741], [6.74, 3.138, 30.693], [6.748, 4.696, 28.393], [4.49, -0.057, 33.047], [4.464, 1.57, 35.319], [6.748, 3.133, 35.263], [6.747, 4.713, 32.978], [4.496, 6.313, 28.417], [4.499, 7.877, 30.715], [6.746, 9.498, 30.705], [6.713, 11.043, 28.403], [4.49, 6.312, 33.007], [4.481, 7.871, 35.319], [6.748, 9.506, 35.321], [6.747, 11.052, 33.006]]}, "run_times": ["r²SCAN+rVV10 relaxation of a strained layer in VASP, 2 runs (32 atoms): 1,509 to 2,628 s each on 16 vCPUs (AMD EPYC).", "r²SCAN and HSE06 levels of a strained layer in VASP, 2 runs (32 atoms): 1,500 to 3,004 s each on 16 vCPUs (AMD EPYC, Intel Xeon).", "r²SCAN levels of a strained layer, without and with spin–orbit coupling, in VASP, 2 runs (32 atoms): 939 to 1,001 s each on 16 vCPUs (AMD EPYC, Intel Xeon).", "r²SCAN relaxation of the superlattice in VASP (128 atoms): 4,553 s on 60 vCPUs (AMD EPYC)."]}